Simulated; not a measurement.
{"film": "amorphous In–Zn oxide (In:Zn = 1:3)", "defect": "two H in an oxygen vacancy", "series": "Pairs of H in oxygen vacancies in amorphous In–Zn oxide (In:Zn = 1:3), from site to site", "method": "Plane-wave PAW DFT in our DFT code, at the one k-point (¼, ¼, ¼) and at the film's own fixed lattice. r²SCAN found the structures, with the middle of a smooth cutoff at 330 eV in the searches and then at 540 eV. HSE06, DD-PBE0 and HISS are single points at those structures, at 510 eV. DD-PBE0 has 1/ε∞ = 0.252 of exact exchange, by the film's calculated ε∞, and HISS is a double range-separated hybrid. An even number of electrons was relaxed without spin, and then tested for a lower magnetic state in r²SCAN, but in the hybrids only at saddles with a narrow gap. \"HSE06, relaxed\" is no single point, but has each structure converged again in HSE06. At each charge DFT relaxed starting structures about the site, and for a full shell that stayed there a learned potential proposed more. The lowest form at the site was taken, which needn't be the lowest in the cell. Where hops were searched, it then settled, step by step, into any lower minimum that it reaches with its electrons kept, either over less than 0.2 eV or, if that minimum is no hop away, by a way no higher than its lowest hop. Values are for the settled form unless they say otherwise. At charge 0 only forms with both H on metals were searched, and others may lie lower. At +2, which was searched less widely, the pair is H₂, or one H on metal with a hydroxyl near it. A formation energy has the Fermi level at the conduction edge, counts O from ½O₂ and H from ½H₂ at rest, and has Kumagai and Oba's correction for a charge's images. A level (q/q′) is the Fermi level at which those charges tie. Levels are counted from the same method's conduction edge in the perfect cell, with its atoms at rest, so a negative one is in the gap and a positive one in the band. That edge is at Γ, from a 2×2×2 mesh. Electrons that spread over more than a quarter of the atoms are the band's, and give no value. Atoms' shares and charges, lengths and harmonic wavenumbers are r²SCAN's. A free energy adds the ideal gas and three modes for each atom that comes or goes, and no other change in the film's vibrations or edges. To see whether the glass itself had relaxed, each full shell's form was undone, with any missing O put back in the best of up to 25 holes. A form one hop away wasn't, and may include such a gain. It's the end of one of the lowest few hops, and others may end lower. In, Ga and Zn count as bonded to O within 2.65, 2.35 and 2.5 Å, and to H within 2.45, 2.2 and 2.25. A bond to O is broken or made if it passes that by 0.15 Å on both sides. Coordinates are in Å from the O, the vacant site, the H or the middle of two H.", "film's_making": "The film is modelled by 7 cubic, periodic and stoichiometric cells of 153 atoms, with no surface and no hydrogen of their own. A learned potential cooled each from a melt, at 30 K/ps from 1,900 to 700 K, at no pressure. Most compositions were cooled more slowly, but those like this one then tend to crystallise. 3 more of this film's cells were dropped for beginning to crystallise. r²SCAN relaxed the cells to zero pressure, though a cube keeps a shear stress of about 1 GPa, and aged them: it put a vacancy (neutral, and +2) or a proton at each O, or a hydride beside each metal atom, relaxed, undid that and relaxed again, and kept any form that was over 0.04 eV lower with no O–O or metal–metal bond. A wider search can still find lower ones. A sputtered or ALD film isn't made so, and its structure may differ.", "known_errors": "At 34 sites r²SCAN's search was repeated with twice the effort and another seed. Of their 60 forms, 49 kept their energy within 0.05 eV. Seven came out lower, by up to 0.4 eV (about 30% of r²SCAN's gap), and four higher, by up to 0.75. Forms in five compositions were relaxed again in cells eight times as large, in r²SCAN at the lower cutoff and with no new search. Some bare vacancies then gave their electrons to the band, and fell by 0.4 to 1.5 eV (30% of r²SCAN's gap or more), so the small cell can hold forms that a film wouldn't. They were all three neutral ones whose filled level lay within 0.3 eV of the conduction edge, three of 13 from there to 0.7, and seven of nine at +1 within 0.6, but none of 13 deeper forms. With electrons kept at the defect, 39 levels moved by 0.05 eV (root mean square; 4% of that gap), and 81 formation energies by 0.06, but 20 others, in which more than five atoms move over 0.5 Å, by 0.18 (15%). At the same structures, 16 r²SCAN levels differed in VASP by 0.04 eV, and 40 formation energies by 0.07 (root mean squares; 3 and 5% of the gap). From each method's conduction edge, 29 levels lay on average 0.57 eV higher in r²SCAN than in the RPA with G₀W₀'s edge, and 0.40 higher in HSE06 (19 and 14% of G₀W₀'s gap). DD-PBE0's and HISS's differed from the RPA's by 2 and 5% of it (root mean squares), though their gaps are 17% wider.", "lab_check": "We found no measured thermodynamic level or formation energy of this defect in an amorphous film, so those and their trends with composition are unchecked. HSE06's gap of amorphous InGaZnO₄ is 21% under measured ones, and DD-PBE0's and HISS's are 8 to 9% over.", "cell": {"atoms": "In18 Zn54 O81", "side_Å": 12.39, "film's_density_g/cm³": 6.03}, "site": "cell 3, site 77 (In2Zn2), an O that was chosen at random, apart from its cell's others", "that_O_in_the_perfect_film": {"its_metals_(and_how_many_O_each_has)": "Zn at 1.92 Å (4 O), Zn at 2.15 Å (5 O), In at 2.17 Å (5 O), In at 2.43 Å (6 O)", "Bader_charge_e": -1.28, "electron's_potential_energy_over_the_mean_at_O_eV": 0.11, "atoms_within_3.5_Å_xyz": "O 0.00 0.00 0.00; Zn -0.23 -0.65 1.79; Zn -2.07 -0.58 -0.14; In 1.43 -1.32 -0.94; In 1.85 1.26 0.93; Zn -0.82 2.44 -0.18; O -2.41 1.43 0.17; O 0.86 0.69 2.67; O 2.73 -0.72 0.63; O 1.23 0.01 -2.62; O -1.96 -1.06 -2.12; Zn -0.68 0.07 -3.09; O 0.33 -3.05 -0.90; O 0.71 3.01 1.05; O 0.53 -2.35 2.30; O -2.11 -2.60 0.29; Zn -0.42 -3.31 0.95; O 0.27 3.04 -1.70"}, "cell's_gap_eV": {"r²SCAN": 0.96, "HSE06": 2.08, "DD-PBE0": 2.78, "HISS": 2.95, "HSE06, relaxed": 2.13}, "calculated_static_permittivity_in_the_correction": 13.3, "charges": [{"charge": "+2", "starting_structures": "31, of which 2 went to another place or bonding", "hydrogen_is": "one H on metal and a hydroxyl", "hydrogen": [{"nearest_O_Å": 2.709, "its_metals": "Zn at 1.60 Å (3 O), Zn at 1.73 Å (4 O)", "other_H_Å": 3.818, "Bader_charge_e": -0.4}, {"nearest_O_Å": 0.989, "next_O_Å": 1.77, "between_those_O_Å": 2.75, "nearest_O's_metals": "Zn at 2.01 Å (4 O), Zn at 2.23 Å (4 O), Zn at 2.32 Å (4 O), In at 2.47 Å (6 O)", "other_H_Å": 3.818, "Bader_charge_e": 0.6}], "from_the_chosen_site_Å": 2.55, "film's_change": {"furthest_move": "Zn by 0.51 Å", "move_over_0.5_Å": "1 Zn", "bonds_broken": "1 Zn–O", "bonds_made": "1 Zn–O"}, "H's_wavenumbers_cm⁻¹": [3204, 1624, 1100, 1089, 792, 589], "formation_energy_eV": {"r²SCAN": 2.03, "HSE06": 2.21, "DD-PBE0": 2.83, "HISS": 3.02, "HSE06, relaxed": 2.25}, "of_which_the_images'_correction_in_r²SCAN_eV": 0.38, "to_add_for_a_free_energy_eV": {"for its O, against 0.2 bar of O₂": {"100 °C": -0.38}, "for its H, against 0.05 bar of H₂": {"100 °C": 0.75}, "note": "Those two gases can't be in equilibrium together. In H₂, water sets a far lower potential for O, which wasn't calculated."}}, {"charge": "+1", "starting_structures": "2, of which 1 gave electrons to the conduction band", "hydrogen_is": "two H on metals", "hydrogen": [{"nearest_O_Å": 2.486, "its_metals": "Zn at 1.70 Å (3 O), In at 2.03 Å (5 O)", "other_H_Å": 1.841, "Bader_charge_e": -0.27}, {"nearest_O_Å": 2.671, "its_metals": "Zn at 1.61 Å (3 O), Zn at 1.76 Å (4 O)", "other_H_Å": 1.841, "Bader_charge_e": -0.35}], "from_the_chosen_site_Å": 0.44, "film's_change": {"furthest_move": "O by 1.07 Å", "move_over_0.5_Å": "1 O and 1 Zn", "bonds_broken": "2 Zn–O", "bonds_made": "1 Zn–O"}, "formation_energy_eV": {"r²SCAN": 4.33, "HSE06": 4.82, "DD-PBE0": 5.15, "HISS": 5.64}, "of_which_the_images'_correction_in_r²SCAN_eV": 0.1}, {"charge": "0", "starting_structures": "39", "hydrogen_is": "two H on metals", "hydrogen": [{"nearest_O_Å": 2.564, "its_metals": "Zn at 1.64 Å (3 O), In at 1.84 Å (5 O)", "other_H_Å": 2.17, "Bader_charge_e": -0.44}, {"nearest_O_Å": 2.714, "its_metals": "Zn at 1.59 Å (3 O), Zn at 1.72 Å (4 O)", "other_H_Å": 2.17, "Bader_charge_e": -0.41}], "from_the_chosen_site_Å": 0.43, "film's_change": {"furthest_move": "O by 1.19 Å", "move_over_0.5_Å": "1 O", "bonds_broken": "2 Zn–O", "bonds_made": "1 In–O and 1 Zn–O"}, "atoms_within_3.5_Å_xyz": "H 0.38 1.01 -0.01; H -0.38 -1.01 0.01; Zn -0.12 -1.01 1.59; Zn -0.77 2.10 -0.45; Zn -2.09 -1.10 -0.20; In 2.02 1.11 0.83; O -2.33 1.04 -0.01; O 0.92 0.35 2.46; O 1.18 -0.28 -2.49; In 1.78 -1.79 -1.17; O 2.77 -0.91 0.41; O -1.91 -1.43 -2.21; Zn -0.61 -0.31 -3.18; O 0.44 2.85 -1.80", "H's_wavenumbers_cm⁻¹": [1762, 1631, 1131, 973, 664, 576], "formation_energy_eV": {"r²SCAN": 3.36, "HSE06": 3.27, "DD-PBE0": 3.27, "HISS": 3.48, "HSE06, relaxed": 3.28}, "to_add_for_a_free_energy_eV": {"for its O, against 0.2 bar of O₂": {"100 °C": -0.38}, "for its H, against 0.05 bar of H₂": {"100 °C": 0.65, "250 °C": 0.89}, "note": "Those two gases can't be in equilibrium together. In H₂, water sets a far lower potential for O, which wasn't calculated."}}], "level_(+2/0)_from_the_conduction_edge_eV": {"r²SCAN": 0.66, "HSE06": 0.53, "DD-PBE0": 0.22, "HISS": 0.23, "HSE06, relaxed": 0.51}, "stable_charge_at_the_conduction_edge,_before_any_hop": {"r²SCAN": "+2", "HSE06": "+2", "DD-PBE0": "+2", "HISS": "+2", "HSE06, relaxed": "+2"}, "those_methods_agree_on_it": true, "formation_energy_of_this_site's_vacancy_with_no_H,_before_any_settling_elsewhere,_by_charge_eV": {"+2": {"r²SCAN": 2.88, "HSE06": 3.07, "DD-PBE0": 3.71, "HISS": 4.08, "HSE06, relaxed": 3.11}, "0": {"r²SCAN": 3.41, "HSE06": 3.2, "DD-PBE0": 3.23, "HISS": 3.64, "HSE06, relaxed": 3.2}}, "energy_of_filling_it_from_H₂,_for_each_H,_with_electrons_at_the_conduction_edge_eV": {"from charge 0 to 0": {"r²SCAN": -0.02, "HSE06": 0.03, "DD-PBE0": 0.02, "HISS": -0.08, "HSE06, relaxed": 0.04}, "from charge +2 to 0": {"r²SCAN": 0.24, "HSE06": 0.1, "DD-PBE0": -0.22, "HISS": -0.3, "HSE06, relaxed": 0.09}}, "notes": ["At charge +1, the program warns of unconfirmed_state in relaxed HSE06.", "At charge +1, relaxing in HSE06 led to another structure, with a move of 1.4 Å, so that has no value.", "At charge 0, the film doesn't go back once the defect is undone, but in r²SCAN stays 0.09 eV over where it began."], "note_on_the_runs": "A run of rough relaxations has up to four, with the time of all and the steps of the longest.", "run_times": ["rough r²SCAN relaxations of a search, in our DFT code, 29 runs (153 to 154 atoms): 44 to 602 s each on 8 vCPUs (AMD EPYC).", "relaxations with a learned potential, and not DFT, 2 runs (154 atoms): 4 s each on one shared H100.", "r²SCAN relaxation and single point, in our DFT code, 4 runs (153 to 154 atoms): 154 to 259 s each on 8 vCPUs (AMD EPYC).", "single points in HSE06, DD-PBE0, HISS, with the search for lower states, in our DFT code, 4 runs (153 to 154 atoms): 33 to 122 s each on one H200.", "HSE06 relaxation and single point, in our DFT code (154 atoms): 22 s on one H100.", "r²SCAN force constants by finite differences, in our DFT code, 3 runs (153 to 154 atoms): 181 to 437 s each on 8 vCPUs (AMD EPYC).", "HSE06 relaxation and single point, in our DFT code, 3 runs (153 to 154 atoms): 17 to 73 s each on one H200.", "the molecule O₂ in each method, in our DFT code (2 atoms): 72 s on one H200.", "the molecule H₂ in each method, in our DFT code (2 atoms): 55 s on one H200.", "r²SCAN relaxation and single point, in our DFT code (153 atoms): 11 s on one H200.", "single points in r²SCAN, HSE06, DD-PBE0, HISS, with the search for lower states, in our DFT code (153 atoms): 92 s on one H200.", "single points in HSE06, with the search for lower states, in our DFT code (153 atoms): 29 s on one H200."]}